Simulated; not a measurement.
{"formula": "Cu2Ga2SeS3", "space_group": "C2", "property": "quasiparticle band gap", "method": {"name": "G₀W₀ from r²SCAN with the DFT code's correction for the incomplete basis, without phonons or spin–orbit coupling, but for the values that name the coupling", "program": "The DFT code, with the basis correction from", "known_error": "In our tests on 40 compounds of Cu, G₀W₀ from r²SCAN with the basis correction and the self-energy's diagonal alone missed 26 measured band gaps by 0.3 eV on average (by 14% in the median) and by 0.8 at worst, and was too wide in 6 and too narrow in 20. It lay from 0.19 eV below to 0.78 eV above the 14 measured optical gaps, which excitons can lower, and differed from them by 7% in the median. Spin–orbit coupling was included in those tests."}, "notes": ["For the gap with spin–orbit coupling, each band edge is moved as the coupling moves it in r²SCAN."], "values": {"band_gap_eV": 1.93, "gap_type": "direct", "valence_top_at": "Γ", "conduction_bottom_at": "Γ", "least_direct_gap_eV": 1.93, "numerical_error_eV": 0.25, "quasiparticle_weight_at_valence_top": 0.72, "quasiparticle_weight_at_conduction_bottom": 0.79, "gap_between_the_same_states_in_r²SCAN_eV": 1.07, "gap_between_the_same_states_with_bare_exchange_eV": 10.2, "band_gap_with_spin_orbit_eV": 1.93, "least_direct_gap_with_spin_orbit_eV": 1.93}, "measured": ["Measured on CuGaS1.5Se0.5 (alloy, I-42d): band gap 2.29 eV (experimental value quoted from Samanta).", "Measured on CuGaS1.5Se0.5 (alloy, I-42d): optical gap 2.14 eV (absorption).", "Measured on CuGaS1.5Se0.5 (alloy, I-42d): optical gap 2.14 eV (temperature not clearly stated, probably 77 K, absorption)."], "structure": {"cell": {"a": 11.926, "b": 5.38, "c": 5.397, "beta": 116.67}, "sites": [["Cu", "4c", 0.1324, 0, 0.8679], ["Ga", "4c", 0.1267, 0.4804, 0.3825], ["Se", "2a", 0, 0.7444, 0], ["S", "2b", 0, 0.2353, 0.5], ["S", "4c", 0.2498, 0.2355, 0.2522]], "relaxed_in": "r²SCAN", "starting_structure": "a calculated one from the Open Quantum Materials Database"}, "ground_state": {"method": "r²SCAN", "program": "dft", "energy_above_hull_meV_per_atom": 5, "band_gap_eV": 1.07, "magnetic_order": "none"}, "notes_on_the_results": {"notes": ["On 96 k-points, with the screening and the empty bands cut off at 100 eV, G₀W₀'s gap is an unconverged 1.50 eV between the final edge states. Extrapolating the mesh, from 48 and 96 points, changes that by +0.02 eV. The DFT code's own correction for the incomplete basis, taken from two further runs on that finer mesh, one without it and one with it and with the program's own choice of bands and screening cutoff, changes it by +0.41 eV. The numerical error is about ±0.25 eV, mostly from the basis. The basis's share of that error isn't measured for this crystal, but is taken as 40% of the correction, and at least 0.25 eV.", "The compact d levels of Cu converge very slowly with the basis in GW, so where they form a band edge, the gap rests on the DFT code's correction for that basis, and may be off by a few tenths of an eV.", "Spin–orbit coupling changes r²SCAN's gap by under 0.02 eV.", "As is usual, this G₀W₀ takes only the self-energy's diagonal, and linearises the quasiparticle equation. The weights Z are from the runs without the basis correction.", "The DFT code gives the quasiparticle levels and their correction for the basis, and our own scripts extrapolate them in k-points and interpolate them onto a denser mesh of k-points."]}, "run_times": {"this_property": ["G₀W₀@r²SCAN quasiparticle energies with their ground state, 2 runs (8 atoms, 400 bands, 100 eV screening cutoff): 33 s (48 k-points) and 45 s (96 k-points) on 16 vCPUs (AMD EPYC).", "r²SCAN single point with band energies (8 atoms, 60 k-points, bands at 32 k-points): 14 s on 4 vCPUs (AMD EPYC).", "G₀W₀@r²SCAN quasiparticle energies without the basis correction, with their ground state (8 atoms, 96 k-points, 400 bands, 100 eV screening cutoff): 3.8 min on 4 vCPUs (Intel Xeon).", "G₀W₀@r²SCAN quasiparticle energies with the basis correction, with their ground state (8 atoms, 96 k-points, 262 bands, 100 eV screening cutoff): 4.2 min on 4 vCPUs (Intel Xeon).", "r²SCAN+SOC single point with band energies (8 atoms, 60 k-points, with a search for the band edges over many further k-points): 17 s on 16 vCPUs (AMD EPYC).", "Together these used 58 vCPU-minutes."]}}